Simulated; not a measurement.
{"formula": "Ba2TeSe", "space_group": "R-3m", "property": "band gap", "method": {"name": "HSE06, without phonons or spin–orbit coupling, but for the values that name the coupling", "program": "dft", "known_error": "In our tests on 150 semiconductors to which it gave 1 to 4 eV, HSE06 missed the measured gap by 0.3 eV on average, and was up to about 1 eV too narrow in ionic ones."}, "notes": ["The change that spin–orbit coupling makes to the gap is from HSE06 made self-consistent with it.", "In our tests on 16 gaps under 4 eV, HSE06 with the coupling was 0.2 eV narrower than measured on average, and it can be 1 eV narrower in an ionic crystal.", "Coordinates of k are in the reciprocal axes of the conventional cell."], "values": {"band_gap_eV": 2.39, "gap_type": "indirect", "valence_top_at": "Γ", "conduction_bottom_at": "zone-boundary point k = (0, 0.5, 1)", "least_direct_gap_eV": 2.75, "least_direct_gap_at": "zone-boundary point k = (0, 0.5, 1)", "band_gap_with_spin_orbit_eV": 2.13, "least_direct_gap_with_spin_orbit_eV": 2.54}, "structure": {"cell": {"a": 4.81, "c": 23.646}, "sites": [["Ba", "6c", 0, 0, 0.2451], ["Te", "3a", 0, 0, 0], ["Se", "3b", 0, 0, 0.5]], "relaxed_in": "r²SCAN+rVV10", "starting_structure": "a calculated one from the Alexandria database"}, "ground_state": {"method": "r²SCAN+rVV10", "program": "dft", "energy_above_hull_meV_per_atom": 12, "band_gap_eV": 1.96, "band_gap_with_spin_orbit_eV": 1.73, "magnetic_order": "none"}, "run_times": {"this_property": ["HSE06 single point with band energies (4 atoms, 64 k-points, bands at 1 k-point): 13 s on 16 vCPUs (AMD EPYC).", "HSE06 single point (4 atoms, 36 k-points): 7 s on 16 vCPUs (AMD EPYC).", "HSE06+SOC single point (4 atoms, 36 k-points): 27 s on 16 vCPUs (AMD EPYC).", "Together these used 13 vCPU-minutes."]}}